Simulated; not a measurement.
{"formula": "Ca2CuZn2P3", "space_group": "P6_3/mmc", "property": "point defect", "of": {"defect": "Zn on Ca's site"}, "method": {"name": "r²SCAN supercell at one k-point, searched from several starting structures in PBEsol, corrected for its size, and set against HSE06's band edges", "program": "VASP 6.6.1, with our DFT code for the band edges and the permittivity, and pydefect 0.10.1 for the correction", "known_error": "This sort of defect wasn't checked systematically, but donors' levels deeper than 0.1 eV were 0.4 eV from measured ones on average, and anion vacancies' 0.6 eV; formation energies were 0.5 eV off for Schottky and Frenkel pairs, nearly all in halides, and a like calculation of neutral oxygen vacancies was 0.8 eV off."}, "notes": ["Charges from +2 to −2 were calculated, in a supercell of 112 atoms whose images lie 10.6 Å apart. There, at one mean-value k-point, away from Γ, VASP relaxed 19 defect structures with PBEsol, and then, with r²SCAN, the best at each charge that the defect held. A relaxation stops, often at its first step in the second functional, once it is predicted to gain under 4 meV more in the first or 8 meV in the second, and that gain is counted. One that runs out of steps may have up to 50 meV left. The size correction (after Kumagai and Oba) uses a static permittivity of 16 to 20 by axis.", "An electron that might trap itself beside it wasn't sought. Only the nearest neighbours are listed, so longer bonds may be left out."], "caution": "Some of these results are doubtful; see the notes after them.", "values": {"stable_charges": null, "transition_levels": null, "formation_energy_with_fermi_level_at_valence_band_top_eV": null, "formation_energy_with_fermi_level_in_mid_gap_eV": null}, "structure": {"cell": {"a": 4.015, "c": 21.465}, "sites": [["Ca", "4e", 0, 0, 0.1586], ["Cu", "2c", "1/3", "2/3", 0.25], ["Zn", "4f", "1/3", "2/3", 0.5424], ["P", "2d", "1/3", "2/3", 0.75], ["P", "4f", "1/3", "2/3", 0.0749]], "relaxed_in": "r²SCAN", "starting_structure": "a measured one from the Crystallography Open Database"}, "ground_state": {"method": "r²SCAN", "program": "our DFT code", "energy_above_hull_meV_per_atom": 0, "magnetic_order": "none"}, "notes_on_the_results": {"notes": ["The band edges are HSE06's, by our DFT code, 0.9 eV apart. Aligned by the mean electrostatic potential, HSE06's valence-band top lies 0.30 eV below r²SCAN's, and its conduction-band bottom 0.14 eV above r²SCAN's, whose gap is 0.44 eV with the supercell's settings. Unless it is said below, a deep level stays put while those edges move, so its depth changes by that edge's shift.", "The defect's levels aren't settled, since not every starting structure settled in the search for a distortion that traps a hole there.", "What follows is what came out all the same, and none of it is settled. As the Fermi level rises through the gap, the defect's charge goes from 0 to −1. (0/−1) lies 0.66 eV above the valence-band top and 0.22 eV below the conduction-band bottom. At a charge of −1 the electron has a wide orbital made of the band's own states, so that electron's energy is counted from the conduction-band bottom, and moves with it from r²SCAN to HSE06.", "At a charge of 0, it has 3 Cu at 2.56 Å, 3 P at 2.60 to 2.65 Å and 1 Ca at 3.22 Å, where Ca had 6 P at 2.93 to 3.04 Å, 3 Cu at 3.04 Å and 3 Zn at 3.40 Å (of which 3 Zn are now 3.97 Å away and 3 P are now 3.40 to 3.45 Å away), and lies 0.8 Å off the site. At a charge of −1, with one unpaired electron and 37% of the atoms' spin on one Zn, it has 3 Cu at 2.62 to 2.65 Å, 3 P at 2.76 Å and 1 Ca at 3.37 Å, where Ca had 6 P at 2.93 to 3.04 Å, 3 Cu at 3.04 Å and 3 Zn at 3.40 Å (of which 3 Zn are now 3.78 Å away and 3 P are now 3.30 Å away), and lies 0.6 Å off the site.", "Formation energy, not settled: 1.49 eV with the Fermi level in mid-gap (1.49 eV at the valence-band top and 1.27 eV at the conduction-band bottom), under the conditions of growth that favour the defect most, with chemical potentials, counted from the elements at 0 K, of −0.32 eV for Zn and −2.43 eV for Ca, in equilibrium with solid CaZn₂P₂ from the Materials Project and solid CaCu₄P₂ from the Materials Project. Under the conditions that favour it least, it costs 0.57 eV more.", "At a charge of −1 the defect can capture a hole from the valence-band top, which frees 0.66 eV. Its luminescence isn't settled, since its levels aren't, so these numbers are only for information. The atoms then move, by 2.1 amu^½ Å in mass-weighted distance, and give 0.15 eV to phonons, so the emission peaks at 0.51 eV. Of that relaxation, 0.02 eV is the correction for the cell's size, mostly for the ions' polarisation beyond it. The motion and its forces are only those within the cell. By the forces that set off that motion, the phonons' mean energy is 30 meV, and so the Huang–Rhys factor is 5.1. That makes the band 0.16 eV wide at half its height in the cold, and 0.22 eV at 300 K. The two states' parabolas cross 0.43 eV up, which is the classical barrier to capture without light. Any error in HSE06's gap passes into these energies.", "Not every starting structure settled in the search for a distortion that traps a hole at a charge of 0, so a lower state at a charge of +1 may have been missed.", "The remaining notes are on the crystal's structure and ground state.", "In r²SCAN, a gap as narrow as this crystal's is often half the real one, or less."]}, "run_times": {"this_property": ["Our DFT code, r²SCAN single point (16 atoms, 72 k-points): 12 s on 4 vCPUs (AMD EPYC).", "Our DFT code, HSE06 single point with band energies (16 atoms, 98 k-points, bands at 1 k-point): 2.2 min on 16 vCPUs (AMD EPYC).", "Our DFT code, r²SCAN single point with band energies (16 atoms, 98 k-points, bands at 4 k-points): 12 s on 4 vCPUs (AMD EPYC).", "Our DFT code, r²SCAN DFPT Γ-point phonons, permittivity and Born charges with their ground state (16 atoms, 162 k-points, further k-points of its own for the field's response): 1.8 min on 16 vCPUs (AMD EPYC).", "pydefect, finite-size charge corrections, 20 runs: 2 to 4 s each on 4 vCPUs, summing to 58 s.", "Its runs, timed or not, include those on the perfect crystal, and any on an element, but not those behind its hull of competing phases."]}}